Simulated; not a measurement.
{"formula": "La3InGe", "space_group": "Fmmm", "property": "orbital make-up of the electronic states", "method": {"name": "r²SCAN, with Löwdin's projections of the states", "program": "our DFT code", "known_error": "In our tests on 61 crystals, our DFT code and VASP agreed within 0.05 eV on a centre and 1 point on a share nine times in ten, but another choice of orbitals often changes a share by 10 to 60% of itself, and typically moves a centre by 0.1 eV, or by 0.3 for an early metal's d and 0.7 for a metal's p."}, "notes": ["Our DFT code projects the states on free atoms' orbitals, made orthogonal by Löwdin's method, and our own script averages over energy, so counts and shares are approximate.", "A shell's centre is the mean energy of the middle 80% of its filled states, over all its element's atoms, and its marks are the means around their 10% and 90% points. Its count includes its share of the bonds, so a formally empty shell has one too.", "Energies are from the Fermi level, and states are counted down to −12 eV, or −17 for La 5d, In 5s, In 5p, Ge 4s and Ge 4p. A shell may have gaps between its marks, so its centre is a mean and needn't be a level. Weight in a distant band can pull a mark far out, and the centre too.", "Densities of states are of both spins, and are converged to about 5%, except beside narrow peaks and in dips. Those at the Fermi level are averaged over about 0.1 eV, so beside a steep edge they take in its tail.", "The rest of the states lies in shells that aren't named, such as most elements' outer s, or in no orbital, as between the atoms. Most metals' empty p shells aren't projected on, so their neighbours' counts and shares take in part of that weight.", "The d shell of La is wide enough to take in part of the neighbours' states, so its weight in the filled states and at the Fermi level can be too high.", "The f shell of La is empty in the free atom, so its count is mixed in from other states, and its weight in the filled states and at the Fermi level depends much on the projection.", "These states are calculated without spin–orbit coupling, which would split In 5p."], "caution": "The crystal's structure or ground state is in some doubt; see the notes after the results.", "values": {"filled_shells": {"La 5d": {"electrons_per_atom": 2.1, "centre_eV": -1.65, "lower_mark_eV": -5.3, "upper_mark_eV": -0.3}, "La 4f": {"electrons_per_atom": 0.2, "centre_eV": -1.05, "lower_mark_eV": -3.2, "upper_mark_eV": -0.2}, "In 5s": {"electrons_per_atom": 1.1, "centre_eV": -5.43, "lower_mark_eV": -6.4, "upper_mark_eV": -3.6}, "In 5p": {"electrons_per_atom": 2.2, "centre_eV": -1.44, "lower_mark_eV": -3.6, "upper_mark_eV": -0.5}, "Ge 4s": {"electrons_per_atom": 1.3, "centre_eV": -8.01, "lower_mark_eV": -8.4, "upper_mark_eV": -7.1}, "Ge 4p": {"electrons_per_atom": 2.8, "centre_eV": -1.87, "lower_mark_eV": -2.8, "upper_mark_eV": -0.7}}, "states_at_the_fermi_level_per_eV_per_atom": 0.67, "mean_states_per_eV_per_atom_in_ranges_from_the_fermi_level": {"−1.5 to 0 eV": 0.8, "−0.3 to 0 eV": 0.67, "0 to 0.3 eV": 0.66, "0 to 1.5 eV": 1.29}, "shares_at_the_fermi_level_percent": {"La 5d": 66, "In 5p": 10, "La 4f": 9, "Ge 4p": 6, "In 5s": 1, "the rest": 7}, "states_at_the_fermi_level_per_eV_per_atom_of_its_element": {"La 5d": 0.74, "La 4f": 0.098, "In 5s": 0.03, "In 5p": 0.35, "Ge 4s": 0.015, "Ge 4p": 0.22}}, "structure": {"cell": {"a": 7.388, "b": 9.794, "c": 16.71}, "sites": [["La", "8i", 0, 0, 0.1942], ["La", "16m", 0, 0.1981, 0.4004], ["In", "8g", 0.1949, 0, 0], ["Ge", "8f", 0.25, 0.25, 0.25]], "relaxed_in": "r²SCAN", "starting_structure": "a calculated one from the Alexandria database"}, "ground_state": {"method": "r²SCAN", "program": "our DFT code", "energy_above_hull_meV_per_atom": 49, "magnetic_order": "ferromagnetic", "kind_of_order_is_decided_in_this_method": false}, "notes_on_the_results": {"notes": ["Within 1.5 eV of the Fermi level the density of states, per eV and atom and averaged over about 0.1 eV, is highest (2.28) at the upper end of that range. Within 1.5 eV of the Fermi level it is lowest (0.62) at −0.35 eV.", "The remaining notes are on the crystal's structure and ground state.", "Another structure of this formula, one from the Materials Project in space group Fmm2, lies 41 meV per atom below the crystal.", "The magnetic order is undecided, since the lowest states are too close to rank with confidence. DFT often gives a metal weak moments that the real one lacks, so this one's may not be real."]}, "run_times": {"this_property": ["Our DFT code, r²SCAN single point with density of states, 2 runs (10 atoms, 7×7×7 k-mesh, 12×12×12 k-mesh for the density of states, spin-polarised): 2.1 to 2.2 min each on 16 vCPUs (AMD EPYC)."]}}